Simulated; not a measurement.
{"step": "CH3CH2CHCH2* → CH3CHCHCH2* + H*", "face": "Rh(111)", "about": "Part of a network of reactions for the thermal atomic layer deposition of Rh on itself. The slab was cut from the crystal at rev-vdW-DF2's lattice (a = 3.811 Å), and is 6.6 Å thick, with its lowest 50% of atoms held. In rev-vdW-DF2's tests of this slab with Cl, CO and an adatom, a finer k-mesh than the energies' moved an energy of adsorption by up to 0.01 eV (0.6%), a wider cell (where the site was the same) by 0.04 eV (2.1%), and more held layers by 0.06 eV (3.0%), where the percentages are of those energies' mean size. The clean slab has no moment in rev-vdW-DF2, but r²SCAN+rVV10 has a magnetic state that is 3 meV an atom lower, which isn't used.", "method": "Plane-wave PAW DFT in our DFT code. rev-vdW-DF2 made the structures and vibrations, from starts that learned potentials proposed, and r²SCAN+rVV10, optB88-vdW and RPBE are single points on those structures. optB88-vdW is close kin to rev-vdW-DF2, so their agreement shows little, and RPBE has no dispersion, so it binds large fragments too weakly. A star marks what is adsorbed. Each fragment is alone in its cell on a clean face, where a film that grows is crowded and rough. Energies are electronic, with no zero-point energy unless they say so. The slab is Rh64, with its lowest 32 atoms held, in a cell of 1.01 nm² by 25 Å, with a dipole correction. Its k-mesh is 2×2 shifted for structures and 3×3 shifted for energies, which are extrapolated from a Gaussian smearing of 0.2 eV. Each energy had a search for lower electronic states. rev-vdW-DF2's also tested for a magnet, and the other methods have spin only where it found one. Wavenumbers are with the slab held still, so by the reduced mass the stretch of a bond to one of its atoms is too low, by up to about half where that atom is much the lighter. Reactants and products are each at their lowest found, and apart, from runs that aren't among those timed here. Free molecules and solids were relaxed in rev-vdW-DF2 too, in cells and meshes of their own, and each method has one cutoff for them and the slab. Atoms count as bonded within 1.22 times the sum of their covalent radii plus 0.1 Å, and hollows of different stacking aren't told apart.", "search": "The learned potential PET-MAD began 18 scans and 40 guesses with the bonds half made, and refined the lowest, which it also tried at 24 other places. Another learned potential climbed from 32 copies of the lowest tops. DFT tried 3 of the lowest paths, and a lower one may exist. Moves between sites and conformers are taken to be faster than the step. One calculator jumped between all these structures, which is the likely cause of any warning on its trajectory's energy.", "known_errors": ["Against 15 barriers of small molecules on Ru, Rh, Ir and NiAl, derived from measurements (three are those of functionals that match molecular beams, one of them RPBE), the mean absolute error was 0.41 eV (46% of the mean size) in rev-vdW-DF2, 0.50 (55%) in r²SCAN+rVV10, 0.35 (39%) in optB88-vdW and 0.16 (18%) in RPBE. On average rev-vdW-DF2 put the 7 from the gas 0.56 eV (77%) too low, the 5 splittings on the surface 0.29 eV (31%) too low and the 3 recombinations 0.28 eV (22%) too high. In rev-vdW-DF2, 29 differences between them of over 0.2 eV (0.87 on average) were 58% off, and 86% had the right sign. So rev-vdW-DF2 missed our pass mark (0.2 eV and 25%, with differences under 50% off and 85% right in sign). RPBE met it. Trends between faces are barely tested. No measured case had a halogen, a precursor or a large ligand, or was on Mo or a silicide.", "A random 162 steps were searched again on PET-MAD alone, about three times as hard and from another seed. In rev-vdW-DF2 its top was over 0.1 eV lower (about 14% of a typical barrier) in 24, and that much higher in 11. Only 10 of the lower ones were converged saddles that lead to the products, and those were at most 0.5 eV lower.", "As a test of the program alone, VASP made r²SCAN+rVV10 single points on the same structures for 1099 steps of smaller fragments without spin. Its barriers differed from our DFT code's by a mean 0.004 eV (0.6% of their mean size), and by at most 0.03."], "outcome": "The top is a saddle that was converged on DFT's forces, with a negative curvature along its mode. DFT relaxations from its two sides gave the structures before and after it. Those could stop at 0.05 eV/Å, so either may be a shelf and no true minimum.", "top_above_the_reactants_eV": {"rev-vdW-DF2": 0.28, "r²SCAN+rVV10": 0.29, "optB88-vdW": 0.3, "RPBE": 0.33, "range": "0.05 eV, 17% of their mean size (0.02 eV without RPBE)"}, "top_above_the_free_molecule_eV": {"rev-vdW-DF2": -1.08, "r²SCAN+rVV10": -1.4, "optB88-vdW": -0.98, "RPBE": 0.26, "range": "1.66 eV, 178% of their mean size (0.42 eV without RPBE)", "signs": "differ, but only by RPBE's"}, "reaction_energy_eV": {"rev-vdW-DF2": -0.49, "r²SCAN+rVV10": -0.54, "optB88-vdW": -0.48, "RPBE": -0.38, "range": "0.16 eV, 34% of their mean size (0.06 eV without RPBE)", "signs": "agree"}, "rates": {"about": "By transition-state theory, at kT/h over the highest in free energy of the top and the two sides, with no tunnelling, diffusion or count of equivalent paths. Where two fragments meet, a constant is per site, and is to be multiplied by both coverages. The adsorbate's atoms vibrate harmonically on a rigid slab, with imaginary modes and those under 50 cm⁻¹ raised to that, which understates the entropy of what is loosely bound.", "°C": [200, 300, 400], "forward": {"rev-vdW-DF2_zero_point_change_to_the_top_eV": -0.08, "rev-vdW-DF2_prefactor_over_the_top_at_300_°C_per_s": "3.7e+12", "log10_rate_constant_per_s": {"rev-vdW-DF2": [10.4, 10.8, 11.1], "r²SCAN+rVV10": [10.2, 10.6, 11.0], "optB88-vdW": [10.1, 10.6, 10.9], "RPBE": [9.8, 10.3, 10.7], "range": [0.6, 0.5, 0.4], "range_without_RPBE": [0.3, 0.2, 0.2]}}, "backward": {"rev-vdW-DF2_zero_point_change_to_the_top_eV": 0.01, "rev-vdW-DF2_prefactor_over_the_top_at_300_°C_per_s": "8.1e+12", "log10_rate_constant_per_s": {"rev-vdW-DF2": [4.6, 6.1, 7.1], "r²SCAN+rVV10": [3.8, 5.4, 6.6], "optB88-vdW": [4.4, 5.9, 7.0], "RPBE": [5.1, 6.5, 7.5], "range": [1.3, 1.1, 0.9], "range_without_RPBE": [0.8, 0.7, 0.5]}}, "from_the_gas": {"about": "Of an ideal gas that is trapped at every collision, and then either leaves or takes this step, on 15 sites a nm².", "collisions_per_site_and_s_at_10_Pa": [11000.0, 9800.0, 9000.0], "log10_chance_per_collision": {"rev-vdW-DF2": [0.0, 0.0, 0.0], "r²SCAN+rVV10": [0.0, 0.0, 0.0], "optB88-vdW": [0.0, 0.0, 0.0], "RPBE": [-6.8, -6.4, -6.1], "range": [6.8, 6.4, 6.1], "range_without_RPBE": [0.0, 0.0, 0.0]}}}, "in_rev-vdW-DF2": {"apart": {"CH3CH2CHCH2*": "C to 3 Rh; C to 1 Rh", "CH3CHCHCH2*": "C to 1 Rh (×3)", "H*": "H to 3 Rh"}, "along_the_path": {"before": {"eV_against_the_top_on_the_structures_mesh": 0.0, "parting_C6–H8_Å": 1.25, "bonded": "C to 1 Rh (×3); H to 1 Rh"}, "top": {"eV_against_the_top_on_the_structures_mesh": 0.0, "parting_C6–H8_Å": 1.36, "bonded": "C to 1 Rh (×3); H to 1 Rh"}, "after": {"eV_against_the_top_on_the_structures_mesh": -0.59, "parting_C6–H8_Å": 2.45, "bonded": "C to 1 Rh (×3); H to 3 Rh"}}, "at_the_top": {"bonds_to_the_slab_Å": {"C1–Rh(s)": [2.11], "C4–Rh(s)": [2.25], "C6–Rh(s)": [2.29], "H8–Rh(s)": [1.71]}, "own_bonds_Å": {"C1–C4": 1.45, "C4–C6": 1.47, "C6–H8": 1.36, "C6–C9": 1.52}, "bader_charge_e": -0.01, "bader_charges_e": {"C1": -0.1, "C4": -0.09, "C6": -0.05, "C9": 0.03}, "work_function_eV": {"clean": 5.43, "with_it": 4.48}, "d_band_centre_of_the_bonded_atoms_when_clean_eV": -1.77, "largest_move_of_a_slab_atom_Å": 0.22, "wavenumbers_cm-1": "369i 61 79 115 149 226 286 332 439 514 564 574 679 839 887 936 974 1005 1027 1104 1161 1180 1316 1334 1360 1416 1423 1438 1647 2915 2923 2978 2983 2996 3013 3057", "structure_Å": "C1 0.00 0.00 2.17; H2 0.13 1.01 2.58; H3 0.76 -0.70 2.53; C4 -1.35 -0.53 2.13; H5 -1.43 -1.62 2.24; C6 -2.56 0.22 2.50; H7 -3.32 -0.45 2.94; H8 -3.39 0.61 1.49; C9 -2.41 1.53 3.24; H10 -3.38 2.03 3.36; H11 -1.98 1.35 4.24; H12 -1.75 2.23 2.70; Rh(s) 0.33 0.07 0.08; Rh(s) -2.39 0.05 0.22"}}, "notes": ["No barrier was sought between the gas and its adsorbed state."], "run_times": ["a search for a fragment's poses with the learned potential PET-MAD (76 atoms): 699 s on 16 vCPUs (Intel Xeon).", "a search for a step's saddles with the learned potential PET-MAD (76 atoms): 1,827 s on 16 vCPUs (Intel Xeon).", "rev-vdW-DF2 search for a saddle and its ends in our DFT code, with the learned potential PET-MAD choosing the steps (76 atoms): 951 s on 16 vCPUs (AMD EPYC).", "rev-vdW-DF2 relaxation of a slab in our DFT code (64 atoms): 27 s on 16 vCPUs (AMD EPYC).", "rev-vdW-DF2 single point on a slab in our DFT code, with a search for lower electronic states, 3 runs (64 to 76 atoms): 18 to 435 s each on 16 vCPUs (AMD EPYC, Intel Xeon).", "r²SCAN+rVV10 single point on a slab in our DFT code, with a search for lower electronic states, 2 runs (64 to 76 atoms): 101 to 156 s each on 16 vCPUs (AMD EPYC).", "optB88-vdW single point on a slab in our DFT code, with a search for lower electronic states, 2 runs (64 to 76 atoms): 40 to 52 s each on 16 vCPUs (AMD EPYC).", "RPBE single point on a slab in our DFT code, with a search for lower electronic states, 2 runs (64 to 76 atoms): 29 to 45 s each on 16 vCPUs (AMD EPYC).", "searches for saddles and their ends with a learned potential, and not DFT (76 atoms): 20 s on one shared H100.", "rev-vdW-DF2 force constants of an adsorbate by finite differences in our DFT code, 2 runs (76 atoms): 1,473 to 1,617 s each on 16 vCPUs (Intel Xeon)."]}